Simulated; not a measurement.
{"formula": "Nd2TiO5", "space_group": "Pnma", "property": "elastic stiffness", "method": {"name": "r²SCAN, from the stresses under strains of about 1% with the atoms relaxed, at 0 K", "program": "our DFT code", "known_error": "In our tests of r²SCAN on semiconductors and insulators without moments, the bulk modulus was typically 6% from the measured one (167 crystals), and the shear modulus 4%, mostly too high (57)."}, "notes": ["The constants are the independent ones, in Voigt's notation, with x along a and y in the plane of a and b.", "The first three moduli are a polycrystal's, as Hill's means of Reuss's and Voigt's bounds, and they give the sound speeds and the Debye temperature. The hydrostatic bulk modulus is a single crystal's, in the limit of zero pressure. The minimum conductivity is Cahill's estimate of what vibrations alone would carry in the same solid fully disordered, at high temperature, and isn't the crystal's.", "An elastically stable crystal can still have unstable vibrations.", "With 4f held in the core, any softening from those electrons' order or their response to a strain is left out. In our tests on 19 such crystals of trivalent lanthanides, eight of them elements, the bulk modulus was typically 4% from the measured one.", "The remaining notes are on the crystal's structure and ground state.", "Nd is calculated as trivalent, with its 4f electrons held in the core, so their moment and levels are left out. Its PAW file is pslibrary's, regenerated with an added f projector that was set by agreement with VASP.", "The gap in r²SCAN is usually too narrow, but the 4f levels that are left out, above all Pr's and Tb's, can really lie inside a wide gap, and make the real one narrower still."], "structure": {"cell": {"a": 10.756, "b": 3.841, "c": 11.484}, "sites": [["Nd", "4c", 0.1056, 0.25, 0.2198], ["Nd", "4c", 0.1379, 0.25, 0.556], ["Ti", "4c", 0.1828, 0.25, 0.8757], ["O", "4c", 0.0223, 0.25, 0.841], ["O", "4c", 0.223, 0.25, 0.0355], ["O", "4c", 0.2644, 0.25, 0.3784], ["O", "4c", 0.2667, 0.25, 0.7299], ["O", "4c", 0.4913, 0.25, 0.1039]], "relaxed_in": "r²SCAN", "starting_structure": "a measured one from the Crystallography Open Database"}, "values": {"bulk_modulus_GPa": 137, "shear_modulus_GPa": 60.1, "young_modulus_GPa": 157, "poisson_ratio": 0.31, "elastically_stable": true, "elastic_constants_GPa": {"C11": 184, "C12": 90.8, "C13": 106, "C22": 235, "C23": 114, "C33": 200, "C44": 80.9, "C55": 55.9, "C66": 68.6}, "density_g_per_cm3": 5.83, "hydrostatic_bulk_modulus_GPa": 136, "bulk_modulus_bounds_GPa": [136, 138], "shear_modulus_bounds_GPa": [58.6, 61.6], "universal_anisotropy_index": 0.27, "bulk_over_shear_modulus": 2.27, "young_moduli_along_x_y_z_GPa": [122, 163, 120], "linear_compressibilities_along_x_y_z_per_TPa": [3.23, 1.95, 2.18], "longitudinal_sound_speed_km_per_s": 6.1, "transverse_sound_speed_km_per_s": 3.21, "mean_sound_speed_km_per_s": 3.59, "debye_temperature_K": 435, "minimum_lattice_thermal_conductivity_W_per_m_K": 1.2}, "ground_state": {"method": "r²SCAN", "program": "our DFT code", "energy_above_hull_meV_per_atom": 0, "magnetic_order_without_4f_moments": "none"}, "run_times": {"this_property": ["Our DFT code, r²SCAN relaxation in a fixed cell for the elastic constants, 7 runs (32 atoms, 40 k-points): from 20 s (3 steps) to 41 s (6 steps) on 16 vCPUs (AMD EPYC), summing to 3.8 min."]}}